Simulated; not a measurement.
{"material": "amorphous Al₆₁B₃₃Si₆ oxynitride with 39% N", "family": "silicate glasses and oxynitrides", "design": {"base": "Al", "second": "Si", "second_percent": 6, "third": "B", "third_percent": 33, "fourth": null, "fourth_percent": 0, "nitrogen": 39}, "nominal_atomic_percent": {"Al": 26.75, "B": 14.47, "N": 21.9, "O": 34.25, "Si": 2.63}, "method": "The learned potential PET-MAD-S 1.6 cooled 6 melts of about 103 atoms (starting temperature 3500 to 4000 K) at 97 to 110 K/ps, with its pressure corrected to DFT's, to 45% of their starting temperature, and then to 300 K in a few ps. r²SCAN+rVV10 then relaxed each glass's atoms and volume at 0 K. Springs kept the hot anions from pairing. So fast a quench leaves more disorder than a real glass has, and the composition may really crystallise or unmix. VASP then calculated the cells in r²SCAN+rVV10 at one k-point, without spin. A cell counts as relaxed if no force is over 0.15 eV/Å. A learned potential proposes how the ions follow a strain or a field, and directions in which it slides are pinned. That can leave one cell's modulus a fifth too high. The moduli are Voigt's averages, an upper bound. Neighbours are counted within 1.32 times the cation's usual distance to its three nearest anions, and their means are over the cations. The mean bond length averages each kind of bond's median. The formation energy is from the elements' crystals and molecules, whose runs had their own cutoff and k-meshes, with no correction. The electrons' responses are plain r²SCAN's. The spectrum is of independent electrons on a finer mesh, with the empty bands raised by HSE06's shift. Tauc's line is fitted where α is 30,000 to 200,000 per cm, and no gap is given where it ends well below the cells' lowest transitions. The index is at 633 nm, from ε∞ in a finite field, with that spectrum's dispersion.", "check_against_measurements": {"summary": "Against measurements on dense films and bulk glasses of oxides and oxynitrides, this method's mean error, and its root-mean-square error in a change, were: density 1% low and 5% (45 cases); Young's modulus 18% low and 21% (29 cases); index 1% high and 3% (34 cases); dielectric constant κ 3% low and 37% (76 cases); Tauc gap 13% low and 23% (31 cases, and 1 with no value). Over amorphous materials of all sorts, they were 1% high and 2% for 50 bond lengths, and 1% high and 13% for 53 coordination numbers. No formation energy or thermal conductivity was compared.", "properties": {"density": {"bar": "met", "least_change_taken_as_resolved": "12%"}, "Young's modulus": {"bar": "missed, with an error in a change of 21% (23% among films), against a bar of 11% and 64% for predicting no change", "least_change_taken_as_resolved": "26%"}, "refractive index": {"bar": "missed, with an error in a change of 4.1% among films, against a bar of 3.5% and 19% for predicting no change", "least_change_taken_as_resolved": "7%"}, "dielectric constant κ": {"bar": "missed, with an error in a change of 37% (45% among films), against a bar of 15% and 90% for predicting no change", "least_change_taken_as_resolved": "57%"}, "Tauc gap": {"bar": "missed, with an error in a change of 23%, against a bar of 9% and 39% for predicting no change", "least_change_taken_as_resolved": "26%"}, "mean bond length": {"bar": "missed, with an error in a change of 2.7% among films, against a bar of 2% and 22% for predicting no change", "least_change_taken_as_resolved": "4%"}, "mean coordination number": {"bar": "missed, with an error in a change of 13% (15% among films), against a bar of 10% and 69% for predicting no change", "least_change_taken_as_resolved": "17%"}}}, "density_g_per_cm3": {"mean": 2.767, "standard_error": 0.026, "cells": 6}, "youngs_modulus_gpa": {"mean": 146.811, "standard_error": 7.362, "cells": 6}, "refractive_index": {"mean": 1.776, "standard_error": 0.008, "cells": 4}, "static_dielectric_constant": {"mean": 7.553, "standard_error": 0.282, "cells": 4}, "tauc_gap_ev": {"mean": 4.811, "standard_error": 0.153, "cells": 4}, "mean_coordination": {"mean": 3.882, "standard_error": 0.05, "cells": 6}, "mean_bond_length_angstrom": {"mean": 1.725, "standard_error": 0.005, "cells": 6}, "formation_energy_ev_per_atom": {"mean": -2.219, "standard_error": 0.01, "cells": 6}, "reuss_lower_bound_on_youngs_modulus_gpa": 135.757, "neighbours": {"Al": {"N": {"number": 1.62, "median_distance_angstrom": 1.877}, "O": {"number": 2.747, "median_distance_angstrom": 1.814}}, "B": {"N": {"number": 1.8, "median_distance_angstrom": 1.446}, "O": {"number": 1.178, "median_distance_angstrom": 1.402}}, "N": {"Al": {"number": 1.978, "median_distance_angstrom": 1.877}, "B": {"number": 1.191, "median_distance_angstrom": 1.446}, "Si": {"number": 0.235, "median_distance_angstrom": 1.711}}, "O": {"Al": {"number": 2.151, "median_distance_angstrom": 1.814}, "B": {"number": 0.5, "median_distance_angstrom": 1.402}, "Si": {"number": 0.146, "median_distance_angstrom": 1.66}}, "Si": {"N": {"number": 2.0, "median_distance_angstrom": 1.711}, "O": {"number": 1.938, "median_distance_angstrom": 1.66}}}, "spectrum": {"note": "Near and below the gap it includes the defect states that so fast a quench leaves.", "photon_energy_ev": [3.8, 4.3, 4.8, 5.3, 5.8, 6.3, 6.8, 7.3, 7.8], "epsilon_2": [0.0, 0.003, 0.03, 0.126, 0.314, 0.572, 1.051, 1.371, 1.836]}, "notes_on_the_results": {"remarks": ["HSE06's highest filled and lowest empty levels at Γ, which may be a defect's, lie 4.18, 4.40, 4.57, 4.06 eV apart in the cells. It puts the six levels on each side of the gap 0.93 eV further apart, on average, than r²SCAN does.", "Tauc's line is fitted to the cells' mean r²SCAN spectrum of independent electrons, raised by that much, where α is 30,000 to 200,000 cm⁻¹. α first reaches 10,000 cm⁻¹ at 5.10 eV and 100,000 cm⁻¹ at 6.45 eV.", "The cells' own indices are 1.794, 1.781, 1.776, 1.755, and those cells' mean density is 2.755 g/cm³."]}, "run_times": ["melt and quench on the learned potential PET-MAD-S 1.6 (with VASP's single points, to correct its pressure), 6 runs (100 to 105 atoms): 6,500 to 7,414 s each on 4 vCPUs (AMD EPYC).", "r²SCAN+rVV10 relaxation in VASP, 6 runs (100 to 105 atoms): 225 to 453 s each on 16 vCPUs (AMD EPYC, Intel Xeon).", "r²SCAN response to a field in VASP, 4 runs (100 to 105 atoms): 790 to 2,144 s each on 16 vCPUs (AMD EPYC).", "r²SCAN+rVV10 force constants in VASP, 4 runs (100 to 105 atoms): 461 to 1,754 s each on 16 vCPUs (AMD EPYC, Intel Xeon).", "r²SCAN+rVV10 elastic constants in VASP, 6 runs (100 to 105 atoms): 725 to 873 s each on 16 vCPUs (AMD EPYC).", "HSE06 levels in VASP, 4 runs (100 to 105 atoms): 106 to 111 s each on 16 vCPUs (AMD EPYC).", "r²SCAN optical spectrum in VASP, 4 runs (100 to 105 atoms): 376 to 596 s each on 16 vCPUs (AMD EPYC, Intel Xeon)."]}